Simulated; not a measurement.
{"formula": "Ta5Al", "space_group": "Cmmm", "property": "plasma frequency and Fermi velocity", "method": {"name": "r²SCAN", "program": "The DFT code and BoltzTraP2 26.3.1", "known_error": "In our tests on 28 metals, its plasma frequencies missed the measured ones by 13% in the median and were mostly too high, most of all in the magnets Fe and FeSn, at 1.7 and 2.6 times the measured."}, "notes": ["BoltzTraP2 interpolated the bands from 822 irreducible k-points. The sums over the Fermi surface are at 300 K, without spin–orbit coupling. The plasma frequency is Drude's, unscreened. All electrons are taken to have one mean free path λ, which isn't calculated. Correlations that make electrons heavier are left out."], "structure": {"cell": {"a": 4.52, "b": 13.63, "c": 3.437}, "sites": [["Ta", "2a", 0, 0, 0], ["Ta", "4i", 0, 0.3311, 0], ["Ta", "4j", 0, 0.1611, 0.5], ["Al", "2c", 0.5, 0, 0.5]], "relaxed_in": "r²SCAN", "starting_structure": "a calculated one from the Alexandria database"}, "values": {"plasma_frequency_eV": 4.3, "rms_fermi_velocity_1e5_m_per_s": 3.67, "resistivity_times_mean_free_path_1e-16_ohm_m2": 10.6, "lowest_plasma_frequency_eV": 3.39, "highest_plasma_frequency_eV": 5.28, "resistivity_times_mean_free_path_along_best_axis_1e-16_ohm_m2": 6.97, "resistivity_times_mean_free_path_along_worst_axis_1e-16_ohm_m2": 17.3}, "ground_state": {"method": "r²SCAN", "program": "dft", "energy_above_hull_meV_per_atom": 72, "magnetic_order": "none"}, "notes_on_the_results": {"notes": ["The plasma frequency is 5.28 eV along c, 4.01 along b and 3.39 along a, with a root mean square of 4.30. On their own k-mesh, these sums have 0.93 states per eV and atom at the Fermi level.", "The resistivity times λ is 6.97 × 10⁻¹⁶ Ω m² along c, 12.1 along b and 17.3 along a, with a harmonic mean of 10.6."]}, "run_times": {"this_property": ["r²SCAN single point with band energies (6 atoms, 384 k-points, bands at 132 k-points): 9 s on 4 vCPUs (AMD EPYC).", "r²SCAN single point with band energies, 4 runs (6 atoms, 384 k-points): from 5 s (bands at 318 k-points) to 10 s (bands at 822 k-points) on 16 vCPUs (AMD EPYC), summing to 30 s.", "BoltzTraP2, band interpolation and Boltzmann transport, 3 runs (6 atoms, 6 bands): from 4 s (132 irreducible k-points) to 7 s (822 irreducible k-points) on 4 vCPUs (AMD EPYC), summing to 15 s.", "Together these used 9.6 vCPU-minutes."]}}